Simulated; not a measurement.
{"formula": "NdPdBi", "space_group": "F-43m", "property": "Seebeck coefficient against doping and temperature", "of": {"carriers": "electrons"}, "method": {"name": "Boltzmann equation at a constant relaxation time, on r²SCAN's bands with spin–orbit coupling and without rVV10", "program": "VASP 6.6.1 and BoltzTraP2 26.3.1", "known_error": "In our tests on six undoped semimetals at 300 K, it had the wrong sign in four, and missed the measured coefficients by 9 to 177 μV/K. In later tests with our DFT code on ScAs and WSi₂, whose bands overlap by over 1 eV, it had the right signs, and missed their small coefficients by up to 7 μV/K. In our tests on 18 doped crystals with gaps under 1 eV in r²SCAN, it missed 76 measured coefficients by 24 μV/K in the median, and nine in ten by under 100."}, "notes": ["The bands are VASP's, with its own PAW files, since our DFT code can't give spin–orbit coupling with the PAW files that we made to hold 4f in the core. So their gap without the coupling can differ from the ground state's.", "BoltzTraP2 interpolated the bands from 196 k-points that symmetry leaves distinct, and misses further points near the edges by about 1 meV.", "In an intermetallic compound of a transition metal, HSE06 can make the gap far too wide.", "Each mass is that of one parabolic band with as many electrons and the same conductivity or Seebeck coefficient. Those are of the electrons alone, and count the undoped crystal's own among them.", "While one sign of carrier conducts, the coefficient depends on how the relaxation time changes with energy, and not on its length. The second set of values has scattering in proportion to the density of states, which in doped crystals missed measurements by more, nearly always falling short, and sometimes had the wrong sign.", "The highest power factor is sought among the dopings of 10¹⁷ to 10²¹ per cm³ that give the coefficient the carriers' own sign, and leave the Fermi level within 0.5 eV of the gap.", "Doping only moves the Fermi level in the static crystal's bands, which is crude at 10²¹ per cm³. Phonon drag and polarons are left out, and whether the crystal can be so doped or so heated isn't calculated.", "The remaining notes are on the crystal's structure and ground state.", "Nd is calculated as trivalent, with its 4f electrons held in the core, so their moment and levels are left out. Its PAW file is pslibrary's, regenerated with an added f projector that was set by agreement with VASP.", "Without spin–orbit coupling, the gap in r²SCAN+rVV10 of a compound of Pb, Bi or Po can be far wider than the real one, as it is in PbTe and Bi₂Te₃."], "caution": "Some of these results are doubtful; see the notes after them.", "structure": {"cell": {"a": 6.785}, "sites": [["Nd", "4a", 0, 0, 0], ["Pd", "4c", 0.25, 0.25, 0.25], ["Bi", "4b", 0.5, 0.5, 0.5]], "relaxed_in": "r²SCAN+rVV10", "starting_structure": "a calculated one from the Materials Project"}, "values": {"net_doping_per_cm3": [1e+18, 1e+19, 1e+20, 1e+21], "seebeck_coefficient_microvolt_per_K": {"300 K": [-19, -303, -198, -49], "600 K": [-10, -63, -230, -92], "900 K": [-24, -42, -174, -126]}, "seebeck_coefficient_with_scattering_by_density_of_states_microvolt_per_K": {"300 K": [221, 24, -170, -35], "600 K": [135, 129, -65, -67], "900 K": [100, 98, 37, -88]}, "conductivity_over_relaxation_time_1e18_per_ohm_m_s": {"300 K": [0.33, 0.55, 4.8, 53], "600 K": [2.5, 2.5, 5.6, 53], "900 K": [6.2, 6.2, 8.0, 52]}, "undoped_seebeck_coefficient_microvolt_per_K": {"300 K": 40, "600 K": -4, "900 K": -22}, "undoped_seebeck_coefficient_with_scattering_by_density_of_states_microvolt_per_K": {"300 K": 222, "600 K": 135, "900 K": 101}, "undoped_conductivity_over_relaxation_time_1e18_per_ohm_m_s": {"300 K": 0.34, "600 K": 2.6, "900 K": 6.2}, "undoped_carriers_of_each_sign_per_cm3": {"300 K": 2.4e+18, "600 K": 1.9e+19, "900 K": 4.9e+19}, "fermi_level_above_the_conduction_band_bottom_eV": {"300 K": [-0.09, -0.06, 0.01, 0.19], "600 K": [-0.12, -0.11, -0.03, 0.18], "900 K": [-0.15, -0.14, -0.07, 0.17]}, "conductivity_mass_in_electron_masses": {"300 K": [0.61, 0.61, 0.58, 0.53], "600 K": [0.56, 0.56, 0.55, 0.53], "900 K": [0.55, 0.55, 0.55, 0.54]}, "seebeck_mass_in_electron_masses": {"300 K": [2.2, 2.1, 2.0, 1.6], "600 K": [1.9, 1.9, 1.8, 1.6], "900 K": [1.7, 1.7, 1.7, 1.6]}, "highest_power_factor_over_relaxation_time_1e10_W_per_m_K2_s": {"300 K": 20, "600 K": 50, "900 K": 84}, "doping_at_that_power_factor_per_cm3": {"300 K": 2e+20, "600 K": 5e+20, "900 K": 9e+20}, "seebeck_coefficient_at_that_power_factor_microvolt_per_K": {"300 K": -146, "600 K": -140, "900 K": -136}, "gap_of_these_bands_eV": 0.12}, "ground_state": {"method": "r²SCAN+rVV10", "program": "our DFT code", "energy_above_hull_meV_per_atom": 0, "magnetic_order_without_4f_moments": "none"}, "notes_on_the_results": {"notes": ["The undoped crystal's own electrons and holes change the coefficient by 10 μV/K or more up to 10¹⁹ per cm³ at 300 K, up to 10²⁰ at 600 K and up to 10²⁰ at 900 K, and the second set's often at heavier doping and lower temperature too. Those values hang on the gap, and on giving electrons and holes the same relaxation time. In our DFT code and without spin–orbit coupling, HSE06 gives these bands a gap of 0.35 eV.", "The bands have a gap of 0.12 eV, against a gap of 0.25 eV without spin–orbit coupling. A narrow gap or an overlap can change much with the method, and these results with it. The 4f electrons of Nd are held in the core. That leaves out their moments, which would scatter the carriers, and their levels, which may lie in the gap and trap them.", "Within 0.3 eV of their bottom, the conduction bands have minima at X (3 valleys). Valleys with a barrier of under 15 meV between them count as one.", "The undoped values hang on the gap, and the coefficient above all on the assumption that electrons and holes have the same relaxation time. At 600 and 900 K the two sets disagree even in its sign, so the bands alone don't settle it.", "The remaining notes are on the crystal's structure and ground state.", "Learned potentials relaxed some other structures of this formula and put them higher, and DFT didn't calculate them, so one may still be lower.", "A further run in VASP shows that spin–orbit coupling may open, close or invert a gap in the ground state."]}, "run_times": {"this_property": ["VASP, r²SCAN single point, 2 runs (3 atoms): 21 s (4×4×4 k-mesh, light settings) and 36 s (7×7×7 k-mesh) on 4 vCPUs (AMD EPYC).", "VASP, r²SCAN single point with band energies (3 atoms, 7×7×7 k-mesh, bands at 80 k-points): 1.8 min on 4 vCPUs (AMD EPYC).", "VASP, r²SCAN+SOC single point with band energies, 4 runs (3 atoms, 6×6×6 k-mesh): from 9.1 min (bands at 29 k-points) to 18 min (bands at 79 k-points) on 4 vCPUs (AMD EPYC), summing to 53 min.", "BoltzTraP2, band interpolation and Boltzmann transport (3 atoms, 10 bands, 196 irreducible k-points): 17 s on 4 vCPUs (AMD EPYC).", "BoltzTraP2, band interpolation and search for valleys (3 atoms, 10 bands, 196 irreducible k-points): 20 s on 4 vCPUs (AMD EPYC).", "Together these used 3.7 vCPU-hours."]}}